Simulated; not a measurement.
{"formula": "PtInS", "space_group": "Pmn2_1", "property": "electric field gradients and quadrupole couplings", "method": {"name": "r²SCAN", "program": "dft", "known_error": "In our tests on 74 crystals, 83 quadrupole couplings of various elements lay typically 10% from the measured ones, and within 25% four times in five, though small ones can be far off."}, "notes": ["The gradients are for atoms at rest. Vzz is the tensor's principal value of largest size. A coupling is the size of eQVzz/h, for the isotope's tabulated quadrupole moment Q (Stone, IAEA, INDC(NDS)-0833, 2021). A site's number counts its element's sites in the structure's order.", "Spin–orbit coupling is left out, which can move the gradients at and beside Pt and In. In our tests it moved some heavy elements' by next to nothing, and Bi's in Bi₂Se₃ by over half."], "caution": "Some of these results are doubtful; see the notes after them.", "values": {"sites": {"Pt1": {"Vzz_1e21_V_per_m2": null}, "Pt2": {"Vzz_1e21_V_per_m2": null}, "In1": {"Vzz_1e21_V_per_m2": -19.8, "asymmetry": 0.66, "Vzz_axis": "at 16° to its shortest bond (to Pt)", "isotope": "115In", "quadrupole_coupling_size_MHz": 370, "highest_NQR_line_MHz": 59.4}, "In2": {"Vzz_1e21_V_per_m2": -18.0, "asymmetry": 0.4, "Vzz_axis": "at 85° to its shortest bond (to S)", "isotope": "115In", "quadrupole_coupling_size_MHz": 336, "highest_NQR_line_MHz": 55.3}, "S1": {"Vzz_1e21_V_per_m2": -6.85, "asymmetry": 0.24, "isotope": "33S", "quadrupole_coupling_size_MHz": 11.5, "highest_NQR_line_MHz": 5.8}, "S2": {"Vzz_1e21_V_per_m2": -5.15, "asymmetry": 0.97, "isotope": "33S", "quadrupole_coupling_size_MHz": 8.65, "highest_NQR_line_MHz": 4.96}}}, "structure": {"cell": {"a": 10.73, "b": 5.285, "c": 6.365}, "sites": [["Pt", "2a", 0, 0.2304, 0], ["Pt", "4b", 0.1661, 0.7247, 0.4501], ["In", "2a", 0, 0.3892, 0.6107], ["In", "4b", 0.1602, 0.913, 0.8349], ["S", "2a", 0, 0.9997, 0.3468], ["S", "4b", 0.1754, 0.5313, 0.087]], "relaxed_in": "r²SCAN", "starting_structure": "a calculated one from the Alexandria database"}, "ground_state": {"method": "r²SCAN", "program": "dft", "energy_above_hull_meV_per_atom": 70, "magnetic_order": "none"}, "notes_on_the_results": {"notes": ["In 10²¹ V/m², Vzz comes out as +7.3 (asymmetry 0.76) at Pt1 and +17.0 (asymmetry 0.28) at Pt2. That isn't given as a value, since it's what is left of large parts that cancel, on which our codes have disagreed.", "By Löwdin's projections, In1's p orbital along the axis of Vzz holds 0.71 electrons, and the two across it 0.47 each on average; In2's p orbital along the axis of Vzz holds 0.71 electrons, and the two across it 0.53 each on average. These counts move charge from anions to cations, so they compare only between sites with like neighbours, and to about 0.03 electron. In our tests such counts followed large changes of a gradient, but not always those of about 10%.", "At S1 and S2, a coarser mesh of k-points may change the gradient by up to a quarter, or by 0.04 × 10²¹ V/m² where it is small.", "Where the asymmetry is near 1, Vzz's sign and axis say little."]}, "run_times": {"this_property": ["r²SCAN single point with electric field gradients, 2 runs (18 atoms): 31 s (252 k-points) and 43 s (480 k-points) on 16 vCPUs (Intel Xeon).", "r²SCAN single point (18 atoms, 252 k-points): 55 s on 16 vCPUs (Intel Xeon).", "Together these used 34 vCPU-minutes."]}}